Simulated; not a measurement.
{"formula": "AgPSe3", "space_group": "P2_1/c", "property": "relaxed structure and formation energy", "method": {"name": "r²SCAN+rVV10", "program": "dft"}, "notes": ["The hull is built from a list of measured and predicted phases of these elements, in the same method. Most of those were relaxed by a learned potential and then loosely by DFT, which in a few left the potential's cell as it was.", "In our tests the cohesive energies of 22 transition metals missed by 0.4 eV per atom on average, and a compound carries its elements' errors in proportion.", "The states at the Fermi level are averaged over about 0.1 eV.", "A label such as Se1 counts that element's sites, in the structure's order.", "The formation energy is relative to fcc Ag, black P (measured enthalpies usually start from red P or else from white P, which lies higher) and trigonal Se.", "r²SCAN+rVV10 puts Cu's and Ag's filled d levels too high, so such a compound's gap is typically 0.6 to 1.1 eV too narrow, and can close."], "structure": {"cell": {"a": 6.647, "b": 6.757, "c": 11.495, "beta": 114.64}, "sites": [["Ag", "4e", 0.2162, 0.1139, 0.1835], ["P", "4e", 0.3721, 0.6094, 0.4409], ["Se", "4e", 0.1191, 0.05, 0.7725], ["Se", "4e", 0.2126, 0.7184, 0.5596], ["Se", "4e", 0.4431, 0.1531, 0.6]], "relaxed_in": "r²SCAN+rVV10", "before_relaxation": {"source": "a calculated one from the Alexandria database", "space_group": "P2_1/c", "cell": {"a": 6.816, "b": 6.781, "c": 11.711, "beta": 112.17}, "sites": [["Ag", "4e", 0.1959, 0.1233, 0.1707], ["P", "4e", 0.378, 0.6108, 0.4433], ["Se", "4e", 0.1293, 0.0462, 0.7821], ["Se", "4e", 0.2147, 0.7187, 0.5617], ["Se", "4e", 0.4444, 0.1482, 0.6015]]}}, "values": {"formation_energy_eV_per_atom": -0.062, "energy_above_hull_meV_per_atom": 53, "cohesive_energy_eV_per_atom": 3.03, "band_gap_eV": 0.0, "states_at_fermi_level_per_eV_per_atom": 0.19, "unenhanced_sommerfeld_coefficient_mJ_per_K2_per_mol_of_atoms": 0.45, "density_g_per_cm3": 5.32, "volume_Å3_per_atom": 23.46, "magnetic_order": "none", "dimensions_of_bonding": 3, "is_polar": false, "nearest_neighbours_Å": {"P–Se": 2.18, "Ag–Se": 2.62}, "neighbours": {"Ag": "6 Se (4 at 2.62 to 2.72 and 2 at 3.13 to 3.14 Å) [AgSe₆ octahedron, uneven bonds, angles 75 to 113°]", "P": "3 Se (1 at 2.18, 1 at 2.19 and 1 at 2.24 Å) and 1 P at 2.24 Å", "Se1": "1 P at 2.24 Å and 2 Ag at 2.68 and 2.72 Å", "Se2": "1 P at 2.18 Å and 2 Ag at 2.65 and 3.13 Å", "Se3": "1 P at 2.19 Å and 2 Ag at 2.62 and 3.14 Å"}, "lowest_mixture_of_other_formulas": [{"formula": "Ag2PSe3", "space_group": "P2_12_12_1", "share_of_atoms": 0.6, "formation_energy_eV_per_atom": -0.162, "structure_is_from": "the Materials Project"}, {"formula": "P2Se7", "space_group": "P-1", "share_of_atoms": 0.338, "formation_energy_eV_per_atom": -0.041, "structure_is_by_analogy": true}, {"formula": "P2Se3", "space_group": "P2_1/c", "share_of_atoms": 0.062, "formation_energy_eV_per_atom": -0.069, "structure_is_by_analogy": true}], "energy_above_that_mixture_meV_per_atom": 53}, "notes_on_the_results": {"notes": ["DFT reaches this structure both by itself and after a learned potential has taken the relaxation's first steps. No distortion of lower symmetry was looked for, except any that an order of spins or orbitals brings, so the crystal may be unstable against one.", "Through its 6 Se, Ag shares edges with 1 Ag and 1 P, and corners with 4 Ag (Ag–Se–Ag 113 to 140°) and 4 P. Through its 3 Se, P shares an edge with 1 Ag, and corners with 4 Ag.", "Another structure of this formula, one built by analogy in space group C2/m, lies 38 meV per atom below the crystal. That structure has a formation energy of −0.100 eV per atom and 23.5 Å³ per atom, and is listed with 10 atoms in its primitive cell. On its own mesh of k-points, that structure's gap is 1.0 eV in r²SCAN+rVV10.", "No lower state came from starting with parallel or opposed spins.", "It has no gap, as the valence and conduction bands overlap, by at least 0.21 eV."], "on_the_method": {"known_error": "On compounds with a large volume per atom in our tests, it missed measured formation enthalpies by 0.06 eV per atom and volumes by 1.7% on average. Its competing phases and elements may have used any of our builds. Put on one zero, their energies agreed within 0.13 meV per atom in nine of ten, but about one magnetic run in fifty ended in another state."}}, "run_times": {"relaxation_and_ground_state": ["The learned potential PET-MAD, first guess at the structure, which DFT may not use (20 atoms): 18 s on 4 vCPUs (AMD EPYC).", "r²SCAN+rVV10 single point, 13 runs: from 13 s (20 atoms, 24 k-points, spin-polarised) to 55 s (20 atoms, 192 k-points) on 16 vCPUs (Intel Xeon), summing to 6.4 min.", "r²SCAN+rVV10 relaxation, 2 runs (20 atoms): 11 s (36 k-points, 8 steps) and 59 s (90 k-points, 10 steps) on 16 vCPUs.", "r²SCAN+rVV10 single point with band energies, 3 runs (20 atoms, 90 k-points): from 27 s (bands at 60 k-points) to 68 s (bands at 174 k-points) on 16 vCPUs (Intel Xeon), summing to 2.1 min.", "Together these used 2.6 vCPU-hours."]}}